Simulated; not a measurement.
{"formula": "BaYMnSe4", "space_group": "P-1", "property": "magnetic ground state among collinear orders", "method": {"name": "r²SCAN+rVV10", "program": "dft", "known_error": "On insulators without a U in our tests, it told rightly whether a magnet has a net moment or is an antiferromagnet in 124 of 135, missed measured ordered moments by 0.4 μB on average, and gave an order to 9 of 22 that really have none. Its competing phases and elements may have used any of our builds. Put on one zero, their energies agreed within 0.13 meV per atom in nine of ten, but about one magnetic run in fifty ended in another state."}, "notes": ["The moments are spins alone, and a site's is that within a sphere whose radius is about 0.4 of its atom's shortest bond.", "A label such as Se1 counts that element's sites, in the structure's order.", "Without a U, the gap in r²SCAN+rVV10 of a compound with moments on an open d shell can be several times too narrow."], "caution": "Some of these results are doubtful; see the notes after them.", "values": {"magnetic_order": "antiferromagnetic", "kind_of_order_is_decided_in_this_method": true, "net_moment_μB_per_formula_unit": 0.0, "site_moments_μB": {"Mn": [3.89, -3.89], "Se1": [0.07, -0.07], "Se4": [0.06, -0.06]}, "list_of_orders": [{"order": "the ground state's order (spins opposed in half of the Mn–Mn pairs at 5.07 Å, 3/4 at 6.17 Å and half at 6.53 Å)", "energy_meV_per_magnetic_atom": -107}, {"order": "spins opposed in all of the Mn–Mn pairs at 5.07 Å, none at 6.17 Å and none at 6.53 Å", "energy_meV_per_magnetic_atom": -31}, {"order": "spins opposed in all of the Mn–Mn pairs at 5.07 Å, half at 6.17 Å and all at 6.53 Å", "energy_meV_per_magnetic_atom": -22}, {"order": "spins opposed in none of the Mn–Mn pairs at 5.07 Å, half at 6.17 Å and none at 6.53 Å", "energy_meV_per_magnetic_atom": -11.6}, {"order": "parallel spins", "energy_meV_per_magnetic_atom": 0}]}, "structure": {"cell": {"a": 6.173, "b": 7.076, "c": 8.938, "alpha": 107.71, "beta": 90.03, "gamma": 91.77}, "sites": [["Ba", "2i", 0.2494, 0.2446, 0.4418], ["Y", "2i", 0.2299, 0.2415, 0.9378], ["Mn", "2i", 0.2611, 0.744, 0.8227], ["Se", "2i", 0.0126, 0.521, 0.2226], ["Se", "2i", 0.243, 0.9414, 0.0953], ["Se", "2i", 0.2523, 0.9326, 0.6363], ["Se", "2i", 0.4869, 0.5215, 0.2168]], "relaxed_in": "r²SCAN+rVV10", "starting_structure": "a calculated one from the Alexandria database"}, "ground_state": {"method": "r²SCAN+rVV10", "program": "dft", "energy_above_hull_meV_per_atom": 89}, "notes_on_the_results": {"notes": ["By their coarse meshes of k-points, the list's energies can be several meV off.", "The crystal's relaxation began in space group P2_1/m with 14 atoms in the primitive cell, and didn't keep that symmetry.", "Spins are parallel out to 4.92 Å, and opposed in all of the Mn–Mn pairs at 5.23 Å and in all at 6.17 Å. The spins form alternating (1 −1 0) layers, 4.6 Å apart.", "This is the lowest state found from 16 collinear starts. The list's distances and energies, per Mn, are from rougher runs with fewer k-points, on one structure from earlier in the search, far from the final one. With the two compared states relaxed and with the full k-points, this state lies 110 meV per Mn below parallel spins. The list leaves out further states, from −1.4 up. In the list, the states at −31, −22, −11.6 and 0 are metals."]}}